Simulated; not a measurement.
{"formula": "Y2CoGeO6", "space_group": "P2_1/c", "property": "band gap and magnetic moments under pressure", "method": {"name": "r²SCAN+U (U = 2.3 eV on Co), from cells of slightly less and more volume with the shape and atoms relaxed, at 0 K", "program": "dft", "known_error": "In our tests of r²SCAN on nine mostly stiff crystals without moments, the gap's dE/d ln V was on average 1.0 eV from the measured one and its dE/dP 7 meV per GPa, though a soft crystal's error per GPa can be many times that, and those tests say nothing of a magnet's slopes."}, "notes": ["The remaining notes are on the crystal's structure and ground state.", "In our tests on oxides, the gap in r²SCAN with a U missed measured ones by 0.5 eV on average, and was about as often too wide as too narrow.", "r²SCAN+U can choose the wrong magnetic order, or give one to a crystal that really has none."], "structure": {"cell": {"a": 5.263, "b": 5.591, "c": 9.149, "beta": 124.62}, "sites": [["Y", "4e", 0.2293, 0.0707, 0.7493], ["Co", "2a", 0, 0, 0], ["Ge", "2d", 0.5, 0, 0.5], ["O", "4e", 0.1544, 0.1821, 0.4481], ["O", "4e", 0.2627, 0.7108, 0.4397], ["O", "4e", 0.3731, 0.0396, 0.2621]], "relaxed_in": "r²SCAN+U (U = 2.3 eV on Co)", "starting_structure": "a calculated one from the Alexandria database"}, "values": {"gap_slope_with_pressure_meV_per_GPa": -6.0, "gap_slope_with_log_volume_eV": 1.14, "least_direct_gap_slope_with_log_volume_eV": 1.01, "log_moment_slope_with_log_volume": 0.0, "hydrostatic_bulk_modulus_GPa": 189}, "ground_state": {"method": "r²SCAN+U", "program": "dft", "energy_above_hull_meV_per_atom": 0, "band_gap_eV": 3.3, "magnetic_order": "antiferromagnetic"}, "notes_on_the_results": {"notes": ["With 2% less and more volume (steps of 0.02 in ln V), and the shape and atoms relaxed, in the same magnetic order, the pressure changes by +3.96 and −3.61 GPa, which is a bulk modulus of 189 GPa. Each 1% of volume changes a by 0.34%, b by 0.27% and c by 0.39%, and the angles too.", "The r²SCAN+U gap changes by −25 meV when squeezed and by +21 meV when stretched, so dE/d ln V is 1.14 eV and dE/dP is −6.0 meV per GPa.", "The least direct gap changes by −22 meV when squeezed and by +18 meV when stretched, so its dE/d ln V is 1.01 eV and its dE/dP is −5.4 meV per GPa.", "The integral of the spin density's size, which is 0.30 μB per atom, changes by −0.01% when squeezed and by +0.01% when stretched, so d ln m/d ln V is 0.00."]}, "run_times": {"this_property": ["r²SCAN+U relaxation in a fixed cell, 11 runs (40 atoms, 96 k-points, spin-polarised): from 1.8 min (1 step) to 10 min (5 steps) on 16 vCPUs, summing to 47 min.", "r²SCAN+U single point with band energies, 3 runs (40 atoms, 96 k-points, bands at 45 k-points, spin-polarised): 75 s to 2.4 min each on 16 vCPUs, summing to 5.2 min.", "Together these used 14 vCPU-hours."]}}